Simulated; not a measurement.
{"formula": "InGa3P4", "space_group": "P-43m", "property": "core-level binding energy in X-ray photoemission", "of": {"line": "P 2p3/2"}, "method": {"name": "HSE06 without the valence electrons' spin–orbit coupling, with a core electron taken out of one atom in a supercell of 32 atoms, and the valence electrons relaxed (ΔSCF)", "program": "dft", "known_error": "In our tests without moments, this calculation in HSE06 missed 25 measured lines of B to Ti by 0.45 eV on average, mostly on the low side."}, "notes": ["The hole leaves the supercell charged. The DFT code adds 0.25 eV for its periodic images, with the electrons' permittivity of 9.5 that it gives in r²SCAN.", "Counted from the valence band's top, an energy tells as much of that top as of the atom's charge, and a spectrum that is counted from the Fermi level would lie higher.", "The energies are the calculation's own, with no measured line to set their scale. In the supercell, the DFT code's search for a lower state of the electrons was off. Satellites, vibrations and surfaces are left out.", "The remaining notes are on the crystal's structure and ground state.", "The gap in r²SCAN is typically 20 to 30% too narrow, by our tests."], "values": {"binding_energy_from_the_valence_band_top_eV": 127.91, "counted_from": "the valence band's top"}, "structure": {"cell": {"a": 5.566}, "sites": [["In", "1a", 0, 0, 0], ["Ga", "3c", 0, 0.5, 0.5], ["P", "4e", 0.2602, 0.2602, 0.2602]], "relaxed_in": "r²SCAN", "starting_structure": "an ordered model of a disordered alloy, made by putting other elements into a structure from the Materials Project or the Crystallography Open Database and relaxing it with the learned potential PET-OMat"}, "ground_state": {"method": "r²SCAN", "program": "dft", "energy_above_hull_meV_per_atom": 25, "magnetic_order": "none"}, "notes_on_the_results": {"notes": ["The same calculation in plain r²SCAN gives 130.00 eV. Part of that difference is the core's own, and alike in all of the element's crystals."]}, "run_times": {"this_property": ["HSE06 single point (8 atoms, 108 k-points): 18 s on 16 vCPUs (AMD EPYC).", "r²SCAN DFPT permittivity and Born charges with their ground state (8 atoms, 108 k-points, 256-point k-mesh for the density and further k-points of its own for the field's response): 33 s on 4 vCPUs (AMD EPYC).", "pydefect, image-charge correction: 3 s on 4 vCPUs (AMD EPYC).", "HSE06 ΔSCF core-level binding energy from a ground state and a spin-polarised core-hole run (32 atoms, 3×3×3 k-mesh): 15 min on 16 vCPUs (AMD EPYC).", "r²SCAN single point (8 atoms, 108 k-points): 5 s on 4 vCPUs (AMD EPYC).", "r²SCAN ΔSCF core-level binding energy from a ground state and a spin-polarised core-hole run (32 atoms, 3×3×3 k-mesh): 47 s on 16 vCPUs (AMD EPYC).", "Together these used 4.3 vCPU-hours."]}}